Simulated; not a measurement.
{"formula": "K3AlAs2", "space_group": "P-1", "property": "point defect", "of": {"defect": "Ge on As's site", "site": ["As", "2i", 0.3023, 0.6635, 0.8147]}, "method": {"name": "r²SCAN+rVV10 supercell at one k-point, searched from several starting structures in PBEsol, corrected for its size, and set against HSE06's band edges", "program": "VASP 6.6.1, with our DFT code for the band edges and the permittivity, and pydefect 0.10.1 for the correction", "known_error": "Twenty-four acceptors' levels were 0.26 eV from measured ones on average, and mostly too deep, and localised holes were up to 0.8 eV too deep; formation energies were 0.5 eV off for Schottky and Frenkel pairs, nearly all in halides, and a like calculation of neutral oxygen vacancies was 0.8 eV off."}, "notes": ["Charges from +1 to −1 were calculated, in a supercell of 96 atoms whose images lie 12.6 Å apart. There, at one mean-value k-point, away from Γ, VASP relaxed twelve defect structures with PBEsol, and then, with r²SCAN+rVV10, the best at each charge that the defect held. A relaxation stops, often at its first step in the second functional, once it is predicted to gain under 4 meV more in the first or 8 meV in the second, and that gain is counted. One that runs out of steps may have up to 50 meV left. The size correction (after Kumagai and Oba) uses a static permittivity of 9.0 to 13.5 by axis. Of three sites it is on the one that is lowest at a charge of −1, by 0.52 and 0.54 eV in PBEsol. Its other charges were started only there, and on another site its levels may differ. Of the eight sites that As has, only three were calculated.", "Only the nearest neighbours are listed, so longer bonds may be left out."], "caution": "Some of these results are doubtful; see the notes after them.", "structure": {"cell": {"a": 8.983, "b": 12.05, "c": 15.443, "alpha": 96.96, "beta": 106.77, "gamma": 108}, "sites": [["K", "2i", 0.0122, 0.2611, 0.317], ["K", "2i", 0.0182, 0.101, 0.6941], ["K", "2i", 0.0698, 0.3923, 0.5897], ["K", "2i", 0.1531, 0.5812, 0.9757], ["K", "2i", 0.1701, 0.0747, 0.1562], ["K", "2i", 0.2157, 0.5809, 0.257], ["K", "2i", 0.3061, 0.8743, 0.9796], ["K", "2i", 0.3323, 0.7443, 0.6179], ["K", "2i", 0.3847, 0.3994, 0.8519], ["K", "2i", 0.3994, 0.8793, 0.4155], ["K", "2i", 0.4198, 0.0698, 0.7543], ["K", "2i", 0.4643, 0.4178, 0.3086], ["Al", "2i", 0.0867, 0.2318, 0.9468], ["Al", "2i", 0.1683, 0.1109, 0.5098], ["Al", "2i", 0.4173, 0.3559, 0.5088], ["Al", "2i", 0.4287, 0.2815, 0.0771], ["As", "2i", 0.1337, 0.9061, 0.54], ["As", "2i", 0.172, 0.7942, 0.1586], ["As", "2i", 0.2269, 0.373, 0.0948], ["As", "2i", 0.2775, 0.1284, 0.9315], ["As", "2i", 0.2852, 0.5112, 0.4614], ["As", "2i", 0.3023, 0.6635, 0.8147], ["As", "2i", 0.3071, 0.1582, 0.3916], ["As", "2i", 0.3661, 0.2797, 0.646]], "relaxed_in": "r²SCAN+rVV10", "starting_structure": "a measured one from the Crystallography Open Database"}, "values": {"host_band_gap_eV": 1.16, "stable_charges": [0, -1], "further_charges_may_be_stable": true, "transition_levels": [{"charges": "0/-1", "above_valence_band_eV": 0.75, "below_conduction_band_eV": 0.41, "kind": "hole localised at the defect"}], "formation_energy_with_fermi_level_at_valence_band_top_eV": {"+1": 1.22, "0": 0.7, "-1": 1.45}, "formation_energy_with_fermi_level_in_mid_gap_eV": 0.7, "growth_for_these_energies": {"favours_the_defect": "most", "chemical_potentials_from_elements_at_0_K_eV": {"Ge": -0.41, "As": -1.61}, "in_equilibrium_with": ["solid K₆AlAs₃ (structure by analogy)", "solid KGe from the Materials Project", "solid KAlGe (structure by analogy)"]}, "unpaired_electrons": {"0": 1, "-1": 0}}, "ground_state": {"method": "r²SCAN+rVV10", "program": "our DFT code", "energy_above_hull_meV_per_atom": 0, "magnetic_order": "none"}, "notes_on_the_results": {"notes": ["Aligned by the mean electrostatic potential, HSE06's valence-band top lies 0.24 eV below r²SCAN+rVV10's, and its conduction-band bottom 0.10 eV above r²SCAN+rVV10's, whose gap is 0.81 eV with the supercell's settings. Unless it is said below, a deep level stays put while those edges move, so its depth changes by that edge's shift.", "At the level (0/−1) the hole is localised on a single Ge (one with 1 Al and 8 K neighbours). Its energy is taken from the orbital that it empties, in the distorted cell with that orbital filled, since r²SCAN would spread it out, and moves with the valence-band top from r²SCAN to HSE06. In our tests holes that spread this far over their neighbours came out 0.2 to 0.3 eV too deep in a cell of the usual size. It isn't known whether the defect can turn positive, since no starting structure put a second hole into the first one's distortion.", "At a charge of −1, it has 1 Al at 2.40 Å and 4 K at 3.30 to 3.39 Å, where As had 1 Al at 2.34 Å and 4 K at 3.26 to 3.41 Å. At a charge of 0 the defect has the localised hole. 48% of its orbital is on one Ge, with 18% in all on two K nearby. The Ge's bond to Al, of 2.40 Å, hardly changes, and its 8 bonds to K, of 3.30 to 3.99 Å, change by between −0.01 and +0.24 Å.", "At a charge of +1 it or the atoms near it can rearrange, but the best such structure that was found misses being stable by 0.51 eV where it comes nearest: it has 1 Al at 2.34 Å and 2 K at 3.34 to 3.45 Å, where As had 1 Al at 2.34 Å and 3 K at 3.26 to 3.48 Å (of which 1 K is now 3.64 Å away), and lies 0.6 Å off the site, and one Al atom has moved 1.1 Å off its site.", "The following capture's numbers are only for information, and aren't settled, since the carrier is loosely trapped, and in GaN such a one's emission came out 0.8 eV too low. At a charge of 0 the defect can capture an electron from the conduction-band bottom, which frees 0.41 eV. The atoms then move, by 2.4 amu^½ Å in mass-weighted distance, and give 0.23 eV to phonons, so the emission peaks at 0.18 eV. Of that relaxation, 0.11 eV is the correction for the cell's size, mostly for the ions' polarisation beyond it. The motion and its forces are only those within the cell. By the forces that set off that motion, the phonons' mean energy is 25 meV, and so the Huang–Rhys factor is 9.1. That makes the band 0.18 eV wide at half its height in the cold, and 0.26 eV at 300 K. The two states' parabolas cross 0.04 eV up, which is the classical barrier to capture without light. Any error in HSE06's gap passes into these energies.", "Another form of this crystal is 3 meV per atom lower, so this one may be unstable to a distortion that this supercell can't hold.", "The remaining notes are on the crystal's structure and ground state.", "At its size, the gap in r²SCAN+rVV10 is typically 20 to 40% too narrow, by our tests, and can be under half the real one."]}, "run_times": {"this_property": ["Our DFT code, r²SCAN single point, 2 runs (48 atoms): 19 s (8 k-points) and 29 s (30 k-points) on 16 vCPUs.", "Our DFT code, r²SCAN single point with band energies, 3 runs (48 atoms, 18 k-points): from 20 s (bands at 7 k-points) to 2.4 min (bands at 94 k-points) on 16 vCPUs, summing to 3.6 min.", "Our DFT code, HSE06 single point (48 atoms, 4 k-points): 14 min on 32 vCPUs (Intel Xeon).", "Our DFT code, r²SCAN DFPT Γ-point phonons, permittivity and Born charges with their ground state (48 atoms, 18 k-points, further k-points of its own for the field's response): 93 min on 16 vCPUs (Intel Xeon).", "pydefect, finite-size charge corrections, 17 runs: 2 to 4 s each on 4 vCPUs (AMD EPYC), summing to 45 s.", "Its runs, timed or not, include those on the perfect crystal, and any on an element, but not those behind its hull of competing phases."]}}